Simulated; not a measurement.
{"material": "amorphous Zn₅₇Sn₄₃ oxide", "family": "amorphous oxide semiconductors", "design": {"base": "Sn", "second": "Zn", "second_percent": 57, "third": null, "third_percent": 0, "fourth": null, "fourth_percent": 0}, "nominal_atomic_percent": {"O": 58.85, "Sn": 17.7, "Zn": 23.46}, "method": "One cell of this glass, which learned potentials quenched from the melt and DFT then relaxed. One cell's values scatter about the glass's. Springs kept the hot anions from pairing. So fast a quench leaves more disorder than a real glass has, and the composition may really crystallise or unmix. VASP then calculated the cells in r²SCAN+rVV10 at one k-point, without spin. A cell counts as relaxed if no force is over 0.15 eV/Å. A learned potential proposes how the ions follow a strain or a field, and directions in which it slides are pinned. That can leave one cell's modulus a fifth too high. The moduli are Voigt's averages, an upper bound. Neighbours are counted within 1.32 times the cation's usual distance to its three nearest anions, and their means are over the cations. The mean bond length averages each kind of bond's median. The formation energy is from the elements' crystals and molecules, whose runs had their own cutoff and k-meshes, with no correction. The electrons' responses are plain r²SCAN's. ε∞ is from our DFT code, by perturbation theory on a 3×3×3 mesh, with the cells as VASP had relaxed them. The ions' part of κ is VASP's, with Born charges from a finite field at one k-point. The spectrum is VASP's, of independent electrons on a 3×3×3 mesh, with the empty bands raised by HSE06's shift. Tauc's line is fitted where α is 30,000 to 200,000 per cm, and no gap is given where it ends well below the cells' lowest transitions. The index is at 633 nm, from our DFT code's ε∞, with that spectrum's dispersion.", "check_against_measurements": {"summary": "Against measurements on dense films and bulk glasses of oxides and oxynitrides, this method's mean error, and its root-mean-square error in a change, were: density 1% low and 5% (45 cases); Young's modulus 18% low and 21% (29 cases); index 1% high and 3% (34 cases); dielectric constant κ 3% low and 37% (76 cases); Tauc gap 13% low and 23% (31 cases, and 1 with no value). Over amorphous materials of all sorts, they were 1% high and 2% for 50 bond lengths, and 1% high and 13% for 53 coordination numbers. No formation energy or thermal conductivity was compared. Those cases had ε∞ from VASP's finite field at one k-point, so the index and κ with our DFT code's ε∞ haven't been compared with measurements.", "properties": {"density": {"bar": "met", "least_change_taken_as_resolved": "12%"}, "Young's modulus": {"bar": "missed, with an error in a change of 21% (23% among films), against a bar of 11% and 64% for predicting no change", "least_change_taken_as_resolved": "26%"}, "refractive index": {"bar": "missed, with an error in a change of 4.1% among films, against a bar of 3.5% and 19% for predicting no change", "least_change_taken_as_resolved": "7%"}, "dielectric constant κ": {"bar": "missed, with an error in a change of 37% (45% among films), against a bar of 15% and 90% for predicting no change", "least_change_taken_as_resolved": "57%"}, "mean bond length": {"bar": "missed, with an error in a change of 2.7% among films, against a bar of 2% and 22% for predicting no change", "least_change_taken_as_resolved": "4%"}, "mean coordination number": {"bar": "missed, with an error in a change of 13% (15% among films), against a bar of 10% and 69% for predicting no change", "least_change_taken_as_resolved": "17%"}}}, "atoms_in_the_cell": {"O": 59, "Sn": 18, "Zn": 23}, "density_g_per_cm3": 6.109, "youngs_modulus_gpa": 120.883, "mean_coordination": 5.024, "mean_bond_length_angstrom": 2.033, "formation_energy_ev_per_atom": -1.685, "static_dielectric_constant": 12.909, "refractive_index": 2.092, "bulk_modulus_gpa": 117.518, "shear_modulus_gpa": 45.494, "electronic_dielectric_constant": 4.162, "hse06_gap_between_levels_at_gamma_ev": 2.229, "failures": [], "structure_from_the_learned_potential": {"cubic_cell_side_angstrom": 10.768, "positions_angstrom": {"O": [[4.714, 5.614, 10.33], [9.153, 8.883, 9.686], [3.486, 0.216, 0.45], [1.851, 3.943, 1.665], [7.598, 8.893, 5.884], [4.791, 3.89, 7.755], [8.833, 4.589, 5.281], [5.002, 10.654, 6.544], [3.579, 6.462, 2.542], [8.434, 6.906, 7.373], [3.951, 2.819, 0.657], [7.87, 4.023, 8.074], [5.998, 7.997, 2.037], [9.021, 4.952, 2.305], [3.174, 1.481, 3.165], [0.351, 6.733, 6.42], [1.192, 2.089, 10.346], [6.655, 1.917, 6.785], [2.628, 2.288, 7.203], [7.472, 10.33, 7.997], [2.465, 8.913, 5.648], [3.65, 9.271, 2.861], [4.787, 1.134, 8.965], [6.228, 5.046, 5.446], [0.506, 3.092, 4.846], [1.012, 8.747, 3.26], [5.795, 6.321, 7.755], [10.418, 6.156, 9.531], [8.581, 10.218, 2.136], [6.274, 0.21, 4.121], [9.651, 3.688, 10.473], [3.601, 8.206, 0.244], [6.012, 1.373, 1.937], [1.027, 6.574, 1.043], [0.566, 1.015, 1.996], [8.602, 2.332, 1.737], [4.98, 7.417, 5.491], [7.484, 5.61, 10.282], [9.493, 7.862, 1.538], [6.202, 10.358, 10.716], [0.464, 4.437, 7.457], [1.388, 8.008, 9.145], [10.38, 1.948, 7.725], [6.369, 4.735, 2.027], [1.9, 4.623, 9.527], [1.369, 0.589, 5.24], [1.675, 10.764, 8.582], [9.177, 0.898, 9.996], [2.846, 4.885, 5.144], [8.72, 0.82, 4.975], [4.297, 2.573, 5.272], [0.689, 5.977, 3.902], [1.099, 9.32, 0.612], [4.176, 8.966, 8.576], [6.625, 3.012, 10.285], [10.284, 9.903, 7.107], [6.946, 2.85, 3.99], [7.648, 6.871, 4.036], [3.151, 6.423, 7.629]], "Sn": [[7.022, 0.088, 6.017], [4.323, 5.386, 6.346], [5.306, 1.503, 0.066], [4.621, 1.898, 7.159], [7.901, 1.117, 3.107], [2.288, 1.83, 1.338], [6.954, 6.955, 5.969], [8.782, 8.837, 7.666], [7.532, 4.856, 3.691], [0.055, 4.877, 5.505], [2.618, 9.617, 9.862], [2.339, 7.967, 1.857], [6.131, 4.682, 9.066], [1.286, 2.86, 8.5], [1.252, 6.199, 8.193], [5.094, 1.836, 3.644], [10.626, 7.853, 10.599], [7.958, 4.061, 0.804]], "Zn": [[7.851, 8.246, 2.491], [8.145, 10.266, 0.06], [10.174, 1.85, 0.643], [10.509, 0.218, 8.786], [5.706, 10.149, 8.747], [4.922, 9.492, 1.249], [0.504, 4.651, 0.284], [4.77, 7.81, 3.618], [10.425, 1.468, 5.661], [3.231, 4.527, 0.204], [2.374, 5.004, 3.25], [7.485, 3.502, 6.202], [1.198, 7.665, 4.954], [8.823, 5.568, 8.767], [2.288, 2.408, 5.133], [2.359, 10.259, 4.006], [1.448, 10.137, 6.754], [10.619, 9.969, 2.205], [4.103, 8.891, 6.578], [5.413, 6.276, 1.303], [8.788, 2.496, 8.898], [10.279, 6.39, 2.478], [4.282, 7.11, 9.131]]}}, "structure_relaxed_by_dft": {"cubic_cell_side_angstrom": 10.761, "positions_angstrom": {"O": [[4.712, 5.612, 10.322], [9.163, 8.88, 9.667], [3.48, 0.222, 0.45], [1.846, 3.934, 1.669], [7.61, 8.88, 5.863], [4.795, 3.882, 7.749], [8.817, 4.597, 5.277], [4.997, 10.65, 6.529], [3.574, 6.456, 2.548], [8.418, 6.887, 7.374], [3.952, 2.821, 0.656], [7.853, 4.02, 8.063], [5.992, 7.988, 2.046], [9.009, 4.956, 2.303], [3.172, 1.481, 3.162], [0.329, 6.748, 6.429], [1.187, 2.086, 10.343], [6.668, 1.902, 6.801], [2.633, 2.296, 7.204], [7.475, 10.294, 7.989], [2.464, 8.91, 5.636], [3.645, 9.27, 2.857], [4.79, 1.12, 8.96], [6.214, 5.04, 5.434], [0.494, 3.102, 4.835], [1.005, 8.748, 3.259], [5.788, 6.323, 7.754], [10.415, 6.158, 9.517], [8.568, 10.208, 2.138], [6.262, 0.215, 4.122], [9.639, 3.692, 10.457], [3.6, 8.197, 0.249], [6.011, 1.369, 1.935], [1.024, 6.567, 1.043], [0.567, 1.012, 1.998], [8.6, 2.335, 1.738], [4.976, 7.412, 5.49], [7.481, 5.608, 10.279], [9.482, 7.86, 1.528], [6.199, 10.343, 10.714], [0.469, 4.435, 7.445], [1.397, 8.004, 9.14], [10.369, 1.947, 7.716], [6.354, 4.726, 2.029], [1.902, 4.621, 9.52], [1.389, 0.617, 5.239], [1.677, 0.004, 8.58], [9.163, 0.899, 9.992], [2.842, 4.849, 5.144], [8.721, 0.809, 4.966], [4.312, 2.575, 5.274], [0.691, 5.981, 3.908], [1.101, 9.317, 0.612], [4.171, 8.962, 8.573], [6.614, 3.01, 10.281], [10.292, 9.895, 7.089], [6.945, 2.851, 3.989], [7.649, 6.868, 4.032], [3.147, 6.408, 7.616]], "Sn": [[7.022, 0.078, 6.015], [4.322, 5.374, 6.338], [5.303, 1.5, 0.065], [4.623, 1.891, 7.158], [7.892, 1.117, 3.105], [2.285, 1.83, 1.336], [6.948, 6.948, 5.966], [8.802, 8.811, 7.644], [7.519, 4.855, 3.688], [0.04, 4.884, 5.503], [2.62, 9.614, 9.858], [2.335, 7.962, 1.862], [6.125, 4.683, 9.06], [1.279, 2.857, 8.494], [1.252, 6.197, 8.187], [5.09, 1.842, 3.638], [10.623, 7.849, 10.591], [7.948, 4.056, 0.805]], "Zn": [[7.844, 8.238, 2.49], [8.142, 10.248, 0.057], [10.169, 1.854, 0.642], [10.497, 0.212, 8.782], [5.714, 10.123, 8.747], [4.929, 9.49, 1.257], [0.501, 4.653, 0.283], [4.758, 7.81, 3.624], [10.42, 1.471, 5.653], [3.23, 4.53, 0.205], [2.371, 4.991, 3.25], [7.48, 3.486, 6.189], [1.17, 7.68, 4.955], [8.833, 5.538, 8.761], [2.291, 2.442, 5.134], [2.362, 10.273, 4.0], [1.466, 10.148, 6.747], [10.599, 9.962, 2.206], [4.098, 8.885, 6.574], [5.395, 6.271, 1.309], [8.761, 2.483, 8.878], [10.272, 6.389, 2.484], [4.273, 7.106, 9.127]]}}, "run_times": ["melt and quench on the learned potential PET-MAD-S 1.6 (100 atoms): 2,194 s on 16 vCPUs (Intel Xeon).", "r²SCAN response to a field in our DFT code, 4 runs (100 to 102 atoms): 27 to 34 s each on one H100."]}